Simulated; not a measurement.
{"formula": "Ba5Mo2N7", "space_group": "P-1", "property": "surface energy and band edges", "of": {"face": "(0 1 0)", "termination": "Ba, with N at 0.42 Å beneath it as cut"}, "method": {"name": "r²SCAN on a slab, with HSE06 for the band edges that are marked so", "program": "dft", "known_error": "In our tests on ten faces, ionisation energies were on average 0.4 eV off in HSE06 and 0.8 in r²SCAN, and up to 1.1 and 1.7 too low (MgO), and seven faces' affinities 0.3 and 0.4 eV off on average, and up to 0.9 and 1.2; the surface energy is untested."}, "notes": ["The band edges are the crystal's own, and leave out the face's states in the gap.", "The cut parts a slightly buckled plane of atoms, and a face that ends in the whole plane can have very different values.", "The cut breaks 15.3 Ba–N (2.76 to 3.15 Å) bonds per nm², besides 6.1 Ba–N (3.46 to 3.55 Å) contacts, for the two new faces together.", "The slab is bare and stoichiometric. A learned potential (PET-OMat) chose its cut and starting positions, from which r²SCAN relaxed it, with its middle held. A reconstruction may have been missed."], "caution": "Some of these results are doubtful; see the notes after them.", "structure": {"cell": {"a": 6.769, "b": 9.646, "c": 9.748, "alpha": 65.06, "beta": 82.56, "gamma": 90.28}, "sites": [["Ba", "2i", 0.0997, 0.2116, 0.4171], ["Ba", "2i", 0.2039, 0.4124, 0.6526], ["Ba", "2i", 0.2303, 0.0094, 0.0683], ["Ba", "2i", 0.361, 0.5855, 0.1693], ["Ba", "2i", 0.3867, 0.8399, 0.7361], ["Mo", "2i", 0.0767, 0.3633, 0.0232], ["Mo", "2i", 0.3815, 0.7848, 0.4073], ["N", "2i", 0.0524, 0.557, 0.832], ["N", "2i", 0.0785, 0.7936, 0.9755], ["N", "2i", 0.1649, 0.67, 0.3975], ["N", "2i", 0.272, 0.9429, 0.4496], ["N", "2i", 0.3289, 0.3075, 0.066], ["N", "2i", 0.4515, 0.1403, 0.7818], ["N", "2i", 0.4793, 0.3368, 0.4349]], "relaxed_in": "r²SCAN", "starting_structure": "a guess, made by putting other elements into another crystal's structure, and relaxing or resizing it with learned potentials", "slab": {"atoms": 84, "thickness_A": 26.2, "surface_cell": {"a": 6.77, "b": 9.75, "gamma": 97.4}}}, "values": {"surface_energy_J_per_m2": 0.68, "ionisation_energy_eV": 1.54, "electron_affinity_eV": 0.46, "ionisation_energy_hse06_eV": 1.86, "electron_affinity_hse06_eV": 0.18, "gap_at_face_eV": 0.58, "empty_surface_states_below_conduction_bottom_eV": 0.5, "tensile_surface_stress_averaged_over_directions_N_per_m": -0.4, "outer_atoms_move_out_from_slab_middle_A": {"Ba": -0.2}}, "ground_state": {"method": "r²SCAN", "program": "dft", "energy_above_hull_meV_per_atom": 0, "magnetic_order": "none"}, "notes_on_the_results": {"notes": ["The ionisation energy lies outside the usual range, so it may be wrong.", "The lowest of the face's empty states lies only 0.96 eV under the vacuum level, and so may reach well outside the face.", "The remaining notes are on the crystal's structure and ground state.", "At its size, the gap in r²SCAN is typically 20 to 40% too narrow, by our tests, and can be under half the real one."]}, "run_times": {"this_property": ["The learned potential PET-OMat, first guess at the structure, which DFT may not use (28 atoms): 15 s on 4 vCPUs (Intel Xeon).", "The learned potential PET-OMat, screening and relaxations of candidate slabs, 4 runs: from 2.4 min (at most 128 atoms, 1 face) to 11 min (at most 128 atoms, 14 faces) on 16 vCPUs (AMD EPYC), summing to 23 min.", "r²SCAN relaxation in a fixed cell, 7 runs (cell with vacuum): from 24 s (56 atoms, 6 k-points, 7 steps) to 2.2 min (84 atoms, 12 k-points, 6 steps) on 16 vCPUs, summing to 10 min.", "r²SCAN single point, 15 runs: from 14 s (28 atoms, 3×3×3 k-mesh) to 13 min (84 atoms, 48 k-points, cell with vacuum) on 16 vCPUs, summing to 29 min.", "r²SCAN single point with band energies, 4 runs: from 15 s (28 atoms, 36 k-points, bands at 1 k-point) to 1.8 min (84 atoms, 9 k-points, bands at 14 k-points, cell with vacuum) on 16 vCPUs (Intel Xeon), summing to 3.8 min.", "HSE06 single point with band energies (28 atoms, 24 k-points, bands at 1 k-point): 38 s on 32 vCPUs (Intel Xeon).", "HSE06 single point, 3 runs (56 atoms, cell with vacuum): from 3.3 min (4 k-points) to 7.7 min (9 k-points) on 16 vCPUs (Intel Xeon), summing to 15 min.", "Together these used 22 vCPU-hours.", "These runs were for 4 cuts of its faces together."]}}